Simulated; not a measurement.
{"formula": "Gd2Ti2O7", "space_group": "Fd-3m", "property": "Raman spectrum", "method": {"name": "harmonic modes at Γ, from force constants by displacements in r²SCAN, and Raman tensors by perturbation theory in PBEsol, with Placzek's formula for a powder's areas at 532 nm and 300 K, off resonance", "program": "The DFT code, with our own scripts for the modes, their symmetries and their areas", "known_error": "In our tests on 11 magnets with a gap, ten of them with a U, half of 62 measured Raman lines were met within 1.2%, and nine in ten within 3.8%."}, "notes": ["Strongest means of largest area. Widths aren't calculated, and a narrow line may stand taller.", "At third order the DFT code takes a magnet only in a GGA without a U, whose gap is usually far too narrow, and the response may then be several times too large. So the lines' areas, the permittivity and any longitudinal frequency are unsettled, and nothing that rests on them counts as a value.", "The magnetic order has less symmetry than the atoms, and the modes are averaged over its domains, so any splitting that it causes is left out.", "Scattering by magnons is left out.", "The remaining notes are on the crystal's structure and ground state.", "In a wide-gap oxide of Ti, V, Nb, Ta, Mo or W, the gap in r²SCAN is typically 0 to 15% below the measured edge of absorption, by our tests.", "r²SCAN can choose the wrong magnetic order, or give one to a crystal that really has none."], "caution": "Some of these results are doubtful; see the notes after them.", "structure": {"origin_choice": 2, "cell": {"a": 10.178}, "sites": [["Gd", "16c", 0, 0, 0], ["Ti", "16d", 0.5, 0.5, 0.5], ["O", "8a", 0.125, 0.125, 0.125], ["O", "48f", 0.4225, 0.125, 0.125]], "relaxed_in": "r²SCAN", "starting_structure": "a calculated one from the Materials Project"}, "values": {"lines_allowed_by_symmetry": 6, "strongest_line_cm-1": null, "strongest_line_percent_of_area": null, "strongest_line_efficiency_1e-9_per_cm_per_sr": null, "total_efficiency_1e-9_per_cm_per_sr": null, "lines": [{"frequency_cm-1": 308, "symmetry": "T2g", "area_percent_of_strongest": null, "kinetic_energy_and_motion": "O 100%"}, {"frequency_cm-1": 322, "symmetry": "Eg", "area_percent_of_strongest": null, "kinetic_energy_and_motion": "O 100%"}, {"frequency_cm-1": 441, "symmetry": "T2g", "area_percent_of_strongest": null, "kinetic_energy_and_motion": "O 100%"}, {"frequency_cm-1": 506, "symmetry": "A1g", "area_percent_of_strongest": null, "kinetic_energy_and_motion": "O 100%"}, {"frequency_cm-1": 572, "symmetry": "T2g", "area_percent_of_strongest": null, "kinetic_energy_and_motion": "O 100%"}, {"frequency_cm-1": 768, "symmetry": "T2g", "area_percent_of_strongest": null, "kinetic_energy_and_motion": "O 100%; stretches Ti–O"}], "optical_modes_by_where_symmetry_allows_them": {"Raman": "A1g + Eg + 4T2g", "infrared": "7T1u", "neither Raman nor infrared": "3A2u + 3Eu + 2T1g + 4T2u"}, "mean_electronic_permittivity_in_PBEsol": null}, "ground_state": {"method": "r²SCAN", "program": "dft", "energy_above_hull_meV_per_atom": 0, "magnetic_order": "antiferromagnetic"}, "notes_on_the_results": {"notes": ["By the unsettled areas, the line of largest area, at 308 cm⁻¹ and of symmetry T2g, has an efficiency of 1029 × 10⁻⁹ per cm and steradian, and 66% of the area of all the lines. Together, they have 1552 in the same unit.", "With a least direct gap of only 2.80 eV in PBEsol, the Raman strengths are rough, and in our test a gap of 1.2 eV gave ZnO the wrong strongest line. They grow fast as a gap narrows, so any error in the gap shows in them, and a laser of 2.33 eV that is near the real gap, or above it, gives other strengths, by resonance.", "The lowest frequency is too near zero to tell whether the crystal would distort, since for such a vibration a real one under 20 cm⁻¹ can't be told from an imaginary one.", "In its harmonic spectrum, by frozen waves, a mode at Γ or on the zone's boundary is too soft, beside the calculation's noise, to be sure of its frequency or that it's real.", "The remaining notes are on the crystal's structure and ground state.", "Learned potentials relaxed some other structures of this formula and put them higher, and DFT didn't calculate them, so one may still be lower."]}, "run_times": {"this_property": ["r²SCAN finite-difference Γ-point phonons with their ground state (22 atoms, 4×4×4 k-mesh, spin-polarised): 9.5 min on 16 vCPUs (AMD EPYC).", "PBEsol single point, 2 runs (22 atoms, 4×4×4 k-mesh, spin-polarised): 23 to 27 s each on 4 vCPUs.", "PBEsol single point (22 atoms, 6×6×6 k-mesh, spin-polarised): 25 s on 16 vCPUs (Intel Xeon).", "PBEsol DFPT Raman tensors and χ⁽²⁾ with their ground state (22 atoms, 4×4×4 k-mesh, 6×6×6 k-mesh for the field's response in a reduced basis, spin-polarised): 64 min on 16 vCPUs (AMD EPYC).", "PBEsol single point with band energies, 2 runs (22 atoms, 6×6×6 k-mesh, spin-polarised): 17 s (bands at 51 k-points) and 18 s (bands at 8 k-points) on 16 vCPUs.", "Together these used 20 vCPU-hours."]}}